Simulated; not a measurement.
{"formula": "KIrP", "space_group": "P4/nmm", "property": "orbital make-up of the electronic states", "method": {"name": "r²SCAN+rVV10, with Löwdin's projections of the states", "program": "our DFT code", "known_error": "In our tests on 61 crystals, our DFT code and VASP agreed within 0.05 eV on a centre and 1 point on a share nine times in ten, but another choice of orbitals often changes a share by 10 to 60% of itself, and typically moves a centre by 0.1 eV, or by 0.3 for an early metal's d and 0.7 for a metal's p."}, "notes": ["Our DFT code projects the states on free atoms' orbitals, made orthogonal by Löwdin's method, and our own script averages over energy, so counts and shares are approximate.", "A shell's centre is the mean energy of the middle 80% of its filled states, over all its element's atoms, and its marks are the means around their 10% and 90% points. Its count includes its share of the bonds, so a formally empty shell has one too.", "Energies are from the Fermi level, and states are counted down to −12 eV, or −17 for K 3p and P 3p. A shell may have gaps between its marks, so its centre is a mean and needn't be a level. Weight in a distant band can pull a mark far out, and the centre too.", "Densities of states are of both spins, and are converged to about 5%, except beside narrow peaks and in dips. Those at the Fermi level are averaged over about 0.1 eV, so beside a steep edge they take in its tail.", "The empty d shell of K isn't projected on, though those of Ca, Sr and Ba are. So the other atoms' figures take in part of that weight, and can read up to about a fifth higher than they would beside one of those three.", "These states are calculated without spin–orbit coupling, which would split Ir 5d."], "caution": "Some of these results are doubtful; see the notes after them.", "structure": {"origin_choice": 2, "cell": {"a": 3.933, "c": 10.355}, "sites": [["K", "2c", 0.25, 0.25, 0.2948], ["Ir", "2a", 0.75, 0.25, 0], ["P", "2c", 0.25, 0.25, 0.876]], "relaxed_in": "r²SCAN+rVV10", "starting_structure": "a calculated one from the Alexandria database"}, "values": {"filled_shells": {"K 3p": {"electrons_per_atom": 6.0, "centre_eV": -15.59, "lower_mark_eV": -15.7, "upper_mark_eV": -15.5}, "Ir 5d": {"electrons_per_atom": 7.8, "centre_eV": -4.21, "lower_mark_eV": -6.9, "upper_mark_eV": -2.0}, "P 3p": {"electrons_per_atom": 3.7, "centre_eV": -5.09, "lower_mark_eV": -7.5, "upper_mark_eV": -1.6}}, "states_at_the_fermi_level_per_eV_per_atom": 0.47, "mean_states_per_eV_per_atom_in_ranges_from_the_fermi_level": {"−1.5 to 0 eV": 0.25, "−0.3 to 0 eV": 0.38, "0 to 0.3 eV": 0.4, "0 to 1.5 eV": 0.59}, "shares_at_the_fermi_level_percent": {"P 3p": 26, "Ir 5d": 23, "the rest": 51}, "states_at_the_fermi_level_per_eV_per_atom_of_its_element": {"Ir 5d": 0.32, "P 3p": 0.37}}, "ground_state": {"method": "r²SCAN+rVV10", "program": "our DFT code", "energy_above_hull_meV_per_atom": 6, "magnetic_order": "none"}, "notes_on_the_results": {"notes": ["Within 1.5 eV of the Fermi level the density of states, per eV and atom and averaged over about 0.1 eV, is highest (1.04) at +1.05 eV. Within 1.5 eV of the Fermi level it is lowest (0.16) at −1.05 eV.", "The rest of the states lies in shells that aren't named, such as most elements' outer s, or in no orbital, as between the atoms. At the Fermi level it is so large that the named shells are a poor description. Most metals' empty p shells aren't projected on, so their neighbours' counts and shares take in part of that weight.", "The remaining notes are on the crystal's structure and ground state.", "The crystal lies 6 meV per atom above another structure of this formula, one from OQMD in space group Cmce."]}, "run_times": {"this_property": ["Our DFT code, r²SCAN+rVV10 single point with density of states (6 atoms, 324 k-points, 2,023-point k-mesh for the density of states): 9 s on 16 vCPUs (Intel Xeon)."]}}